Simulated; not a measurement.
{"material": "amorphous SiO₂/largely crystalline HfO₂ with an oxide layer of Ba", "family": "dipole layers between amorphous silica and largely crystalline hafnia", "design": {"dopant": "Ba", "codopant": null, "share": 50}, "added_cations_1e14_per_cm2": {"Ba": 7.26}, "method": "Learned potentials made this structure. NEP89 quenched the two films, and PET-MAD relaxed them, and then, with every mass set to 25 u, melted the middle of the stack at 5000 K, held it at 3200 K for 4.5 ps, cooled it to 1400 K in 9 ps and then to 100 K, and relaxed it. r²SCAN at 500 eV (PAW, Γ point, dipole correction) then relaxed it for up to 12 steps, towards 0.12 eV/Å. Atoms tagged 0 stayed where the potentials put them, and those tagged 2 moved as one body. The undoped stacks' and crystalline oxides' values were calculated beforehand in the DFT code, with the same PAW files. A threshold shift is the vacuum step of a blank, which is the same stack with a layer of HfO₂, less this stack's.", "check_against_measurements": "This method missed its check: for six elements, differences between mean shifts were 0.32 V off, where 0.25 was allowed and predicting no change gives 0.44. That supports a large change's direction, and not its size. The other quantities are unchecked. No measured shift was compared for Ba.", "limits": "There is no silicon channel, gate metal or fixed charge, and the layer was put at the interface by hand. The potentials have no explicit long-range electrostatics. PET-MAD's energies favour large dipoles more than r²SCAN's do, so it probably exaggerates differences between layers. The slab's free faces can set its gap. The melt's height is fixed by an assumed volume for each oxide, which the added thickness mostly repeats.", "note": "This is one small glass. Its step scatters from glass to glass by 0.6 to 1.2 V, depending on the layer, so only the mean of many is a prediction. A state's shares are as the DFT code divides it among the atoms, and another division would give other shares.", "zero_of_the_shifts": "The blank only adds HfO₂ to HfO₂, which should shift nothing, yet its vacuum step lies 0.26 ± 0.05 V from that of the stack with no layer, for an unknown cause. So the zero of these shifts is unsure by about that much, and those from the blank were mostly more negative than the measured ones.", "threshold_shift_of_all_cells_V": {"mean": -1.329, "standard_error": 0.079, "cells": 126, "mean_from_the_stack_with_no_layer": -1.066}, "r2SCAN": {"vacuum_step_hafnia_less_silica_eV": -0.742, "slab_gap_eV": 4.04, "highest_filled_state_shares": {"Si": 0.04, "O": 0.94, "Hf": 0.0, "Ba": 0.02}, "lowest_empty_state_shares": {"Si": 0.02, "O": 0.53, "Hf": 0.23, "Ba": 0.21}, "threshold_shift_V": -0.874, "largest_force_left_eV_per_angstrom": 0.074, "dopants": {"Ba": {"effective_coordination_number": 5.64, "oxygen_bond_angstrom": 2.669, "share_of_its_oxygens_on_Si": 0.44, "share_of_its_oxygens_on_Hf": 0.76}}, "Si_O_Si_bridges": 42, "oxygens_on_one_Si": 12, "O_O_bonds": 0}, "structure_from_the_learned_potentials": {"cell_angstrom": [10.5, 10.5, 30.0], "elements": "Si O Si O O O O O O Si O O O O Si Si O Si O Si O O O O Si O Si Si O O Si O O Si Si Si O O O Si O Si O O O Si Si Si Si O O O O O O O O O O O Si Si O O Si O O Si O O O O Hf O O O O O O O O O O O Hf Hf Hf O Hf O O O O O Hf Hf O O Hf O Hf O O O Hf O O O O Hf Hf O O Hf O O O O Hf Hf O O Hf Hf O O Hf O O Hf O O O Hf Hf O O O Hf O Hf O Hf O Ba Ba Ba O O O O O Ba O Ba Ba Ba Ba O O", "tags": "1110101011001010111000011000011000001001101011011110011011100010000111001111212221121112122211122121222212112221222121112112111221111221122122221111111111111111", "positions_angstrom": [[1.153, 1.827, 14.95], [10.474, 1.166, 10.642], [1.35, 8.658, 10.917], [9.895, 1.526, 6.389], [5.938, 3.213, 12.605], [2.95, 8.216, 5.667], [0.893, 1.633, 13.297], [3.954, 6.67, 9.092], [7.647, 10.006, 10.184], [6.283, 9.876, 11.042], [7.539, 0.433, 5.62], [5.524, 9.154, 5.592], [1.32, 7.402, 11.938], [8.316, 4.594, 8.032], [6.972, 7.872, 13.187], [4.426, 3.384, 8.915], [9.365, 0.113, 12.851], [7.259, 4.323, 9.246], [2.126, 2.549, 10.554], [0.412, 2.685, 6.932], [1.203, 8.597, 7.578], [1.874, 0.763, 8.556], [1.94, 2.366, 6.516], [7.506, 5.464, 10.391], [8.378, 5.736, 11.761], [10.326, 4.081, 6.367], [7.068, 9.426, 6.062], [8.041, 10.284, 8.662], [0.317, 2.795, 8.561], [5.256, 8.886, 10.273], [0.2, 0.606, 12.153], [9.375, 7.399, 7.612], [2.1, 6.208, 7.161], [9.219, 7.242, 5.995], [4.06, 9.236, 6.321], [2.875, 1.327, 7.366], [1.302, 9.9, 11.959], [3.12, 4.274, 8.586], [8.546, 5.795, 5.67], [2.497, 10.035, 16.598], [1.166, 9.098, 16.7], [1.636, 7.568, 6.388], [7.985, 4.858, 13.083], [5.764, 4.244, 8.561], [7.302, 2.96, 10.223], [6.032, 2.538, 11.149], [8.265, 1.59, 6.497], [4.077, 8.292, 9.33], [1.044, 5.84, 11.384], [4.661, 3.03, 10.458], [8.132, 7.292, 12.184], [0.289, 7.352, 5.462], [3.415, 0.221, 6.322], [9.95, 5.527, 11.42], [2.733, 8.75, 10.109], [9.588, 9.929, 8.326], [5.856, 0.927, 11.317], [5.718, 6.828, 13.268], [6.457, 9.282, 12.522], [7.849, 1.303, 8.076], [10.303, 8.498, 8.376], [2.657, 5.803, 8.636], [1.53, 5.885, 9.818], [7.112, 9.356, 7.694], [8.732, 4.411, 6.488], [4.313, 8.902, 7.873], [8.168, 8.371, 5.461], [1.11, 1.835, 9.617], [1.951, 3.226, 15.062], [0.095, 8.334, 9.956], [4.19, 2.051, 8.012], [7.878, 3.098, 5.996], [2.458, 0.65, 19.965], [4.018, 5.035, 14.614], [10.077, 7.97, 19.467], [2.173, 0.624, 15.383], [0.827, 4.086, 24.538], [7.784, 5.545, 20.917], [4.329, 4.086, 24.538], [0.828, 9.335, 24.539], [9.58, 1.677, 22.529], [5.998, 10.124, 18.382], [4.358, 5.577, 20.839], [7.829, 9.334, 24.538], [5.982, 9.698, 20.197], [1.189, 4.24, 19.328], [6.077, 6.53, 20.392], [4.33, 9.335, 24.539], [2.8, 6.928, 20.414], [6.079, 9.652, 22.719], [6.077, 1.679, 22.529], [9.58, 9.652, 22.718], [7.444, 8.105, 19.964], [8.537, 3.667, 16.483], [8.674, 1.777, 17.224], [2.578, 8.184, 24.11], [4.325, 6.895, 24.476], [1.178, 5.683, 20.842], [9.58, 2.935, 24.111], [4.282, 0.282, 20.776], [4.329, 5.52, 23.008], [7.831, 4.085, 24.539], [7.831, 6.893, 24.479], [4.33, 1.645, 24.486], [9.485, 9.76, 20.15], [2.578, 4.404, 22.72], [4.744, 8.042, 20.161], [1.936, 6.444, 16.088], [9.58, 4.399, 22.716], [6.079, 2.935, 24.112], [9.58, 8.184, 24.11], [7.764, 0.135, 20.877], [0.829, 6.893, 24.483], [4.33, 0.273, 23.013], [2.573, 6.93, 22.525], [2.149, 8.431, 19.303], [0.83, 1.644, 24.485], [0.74, 0.022, 20.822], [2.864, 4.643, 16.386], [1.147, 7.418, 17.811], [2.581, 1.682, 22.531], [9.699, 4.48, 19.343], [8.886, 6.325, 19.257], [2.579, 2.937, 24.114], [2.388, 5.898, 18.643], [9.432, 0.513, 18.649], [6.617, 4.29, 17.068], [6.08, 4.402, 22.721], [6.08, 6.928, 22.527], [5.968, 4.871, 14.09], [1.259, 3.953, 17.385], [4.545, 4.14, 17.327], [9.813, 6.607, 17.407], [7.83, 0.27, 23.012], [0.828, 5.522, 23.009], [6.728, 5.762, 15.702], [7.039, 2.554, 18.214], [7.829, 1.643, 24.481], [0.83, 0.272, 23.012], [2.717, 0.402, 17.974], [7.831, 5.519, 23.01], [9.582, 6.928, 22.527], [6.079, 8.185, 24.109], [2.58, 9.656, 22.722], [7.879, 2.888, 20.64], [3.158, 7.341, 13.883], [5.078, 1.332, 16.818], [3.809, 9.25, 16.109], [1.838, 5.076, 12.51], [2.009, 2.522, 19.844], [6.907, 5.881, 18.519], [6.146, 3.249, 15.31], [9.588, 9.48, 15.104], [10.235, 1.662, 15.686], [6.117, 8.11, 16.757], [3.148, 3.013, 12.656], [10.019, 5.135, 15.267], [8.002, 2.071, 13.803], [7.692, 0.649, 16.028], [7.546, 8.228, 14.633]]}, "structure_after_r2SCAN": {"cell_angstrom": [10.5, 10.5, 30.0], "elements": "Si O Si O O O O O O Si O O O O Si Si O Si O Si O O O O Si O Si Si O O Si O O Si Si Si O O O Si O Si O O O Si Si Si Si O O O O O O O O O O O Si Si O O Si O O Si O O O O Hf O O O O O O O O O O O Hf Hf Hf O Hf O O O O O Hf Hf O O Hf O Hf O O O Hf O O O O Hf Hf O O Hf O O O O Hf Hf O O Hf Hf O O Hf O O Hf O O O Hf Hf O O O Hf O Hf O Hf O Ba Ba Ba O O O O O Ba O Ba Ba Ba Ba O O", "tags": "1110101011001010111000011000011000001001101011011110011011100010000111001111212221121112122211122121222212112221222121112112111221111221122122221111111111111111", "positions_angstrom": [[1.482, 1.35, 14.923], [10.554, 1.123, 10.669], [1.386, 8.542, 10.904], [9.895, 1.526, 6.389], [6.03, 3.066, 12.545], [2.95, 8.216, 5.667], [1.058, 1.433, 13.294], [3.954, 6.67, 9.092], [7.691, 9.943, 10.182], [6.331, 9.761, 11.041], [7.539, 0.433, 5.62], [5.524, 9.154, 5.592], [1.32, 7.299, 11.947], [8.316, 4.594, 8.032], [7.009, 7.702, 13.191], [4.426, 3.384, 8.915], [9.496, -0.08, 12.811], [7.262, 4.285, 9.236], [2.14, 2.606, 10.509], [0.412, 2.685, 6.932], [1.203, 8.597, 7.578], [1.874, 0.763, 8.556], [1.94, 2.366, 6.516], [7.491, 5.401, 10.4], [8.428, 5.613, 11.735], [10.326, 4.081, 6.367], [7.068, 9.426, 6.062], [8.041, 10.284, 8.662], [0.317, 2.795, 8.561], [5.306, 8.795, 10.253], [0.317, 0.471, 12.135], [9.375, 7.399, 7.612], [2.1, 6.208, 7.161], [9.219, 7.242, 5.995], [4.06, 9.236, 6.321], [2.875, 1.327, 7.366], [1.415, 9.794, 11.916], [3.12, 4.274, 8.586], [8.546, 5.795, 5.67], [2.702, 9.499, 16.467], [1.353, 8.586, 16.597], [1.636, 7.568, 6.388], [8.105, 4.658, 13.007], [5.764, 4.244, 8.561], [7.326, 2.884, 10.149], [6.084, 2.42, 11.087], [8.265, 1.59, 6.497], [4.1, 8.272, 9.318], [1.048, 5.74, 11.39], [4.707, 2.944, 10.429], [8.22, 7.158, 12.223], [0.289, 7.352, 5.462], [3.415, 0.221, 6.322], [9.971, 5.417, 11.3], [2.753, 8.688, 10.09], [9.588, 9.929, 8.326], [5.885, 0.811, 11.284], [5.822, 6.584, 13.237], [6.502, 9.116, 12.502], [7.849, 1.303, 8.076], [10.303, 8.498, 8.376], [2.657, 5.803, 8.636], [1.57, 5.851, 9.842], [7.112, 9.356, 7.694], [8.732, 4.411, 6.488], [4.313, 8.902, 7.873], [8.168, 8.371, 5.461], [1.126, 1.839, 9.614], [2.426, 2.649, 15.093], [0.115, 8.29, 9.945], [4.19, 2.051, 8.012], [7.878, 3.098, 5.996], [2.744, 0.018, 19.832], [4.201, 4.758, 14.591], [10.373, 7.403, 19.332], [2.409, 0.023, 15.18], [1.125, 3.396, 24.388], [8.069, 4.871, 20.779], [4.627, 3.397, 24.388], [1.126, 8.646, 24.389], [9.878, 0.987, 22.379], [6.298, 9.575, 18.275], [4.637, 4.941, 20.695], [8.126, 8.644, 24.388], [6.275, 9.058, 20.068], [1.462, 3.63, 19.192], [6.37, 5.867, 20.248], [4.628, 8.645, 24.388], [3.113, 6.322, 20.266], [6.377, 8.962, 22.569], [6.375, 0.989, 22.379], [9.878, 8.962, 22.568], [7.732, 7.461, 19.85], [8.77, 3.126, 16.206], [9.001, 1.301, 17.102], [2.876, 7.495, 23.959], [4.623, 6.205, 24.326], [1.461, 5.071, 20.68], [9.878, 2.245, 23.961], [4.565, -0.394, 20.64], [4.627, 4.83, 22.858], [8.129, 3.396, 24.389], [8.129, 6.203, 24.329], [4.628, 0.955, 24.335], [9.776, 9.184, 20.01], [2.876, 3.714, 22.57], [5.05, 7.381, 19.939], [2.126, 5.972, 16.0], [9.878, 3.709, 22.566], [6.377, 2.245, 23.962], [9.878, 7.494, 23.96], [8.046, -0.508, 20.745], [1.127, 6.203, 24.333], [4.628, -0.417, 22.863], [2.871, 6.241, 22.375], [2.459, 7.88, 19.197], [1.128, 0.954, 24.334], [1.033, -0.598, 20.683], [3.142, 4.208, 16.365], [1.377, 6.906, 17.723], [2.879, 0.992, 22.38], [9.976, 3.835, 19.198], [9.187, 5.728, 19.174], [2.877, 2.247, 23.963], [2.675, 5.34, 18.488], [9.683, -0.026, 18.546], [6.895, 3.772, 16.932], [6.378, 3.712, 22.57], [6.378, 6.238, 22.377], [6.141, 4.605, 14.04], [1.486, 3.462, 17.247], [4.836, 3.708, 17.279], [10.065, 6.018, 17.319], [8.128, -0.42, 22.861], [1.126, 4.832, 22.859], [7.048, 5.333, 15.63], [7.34, 2.065, 18.063], [8.127, 0.953, 24.331], [1.128, -0.418, 22.862], [2.975, -0.124, 17.816], [8.129, 4.829, 22.859], [9.88, 6.238, 22.377], [6.377, 7.495, 23.958], [2.878, 8.966, 22.571], [8.195, 2.218, 20.498], [3.266, 7.042, 13.881], [5.381, 0.78, 16.657], [3.998, 8.674, 16.008], [1.764, 4.956, 12.569], [2.261, 1.891, 19.686], [7.232, 5.287, 18.4], [6.276, 2.877, 15.174], [9.757, 9.049, 14.927], [10.618, 1.162, 15.732], [6.224, 7.499, 16.777], [3.225, 2.933, 12.611], [10.312, 4.693, 15.155], [8.152, 1.844, 13.738], [7.997, 0.262, 15.874], [7.533, 8.044, 14.652]]}, "run_times": ["melt and quench of 2 cells with the learned potential PET-MAD, 64 runs (160 atoms): 2,282 to 7,462 s each on 4 vCPUs (AMD EPYC, Intel Xeon).", "r²SCAN relaxation, 126 runs (160 atoms): 100 to 864 s each on 16 vCPUs (AMD EPYC, Intel Xeon).", "HSE06 single point, 4 runs (160 atoms): 441 to 710 s each on 16 vCPUs (AMD EPYC, Intel Xeon)."]}